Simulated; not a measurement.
{"formula": "Sm2Ti2O5S2", "space_group": "I4/mmm", "property": "point defect", "of": {"defect": "Tm on Sm's site"}, "method": {"name": "HSE06 supercell at one k-point, with the atoms held where r²SCAN left them after a search in PBEsol, and corrected for its size, with the 4f electrons of Tm held in the core, as many as Tm³⁺ has", "program": "VASP 6.6.1, with our DFT code for the band gap and the permittivities, and pydefect 0.10.1 for the correction", "known_error": "This sort of defect wasn't checked systematically, but donors' levels deeper than 0.1 eV were 0.3 eV from measured ones on average, and anion vacancies' 0.5 eV; any level at which the 4f shell of Tm gains or loses an electron is missing, and so is any charge that needs one; it binds localised holes less deeply than our study in r²SCAN, by up to 2 eV in the widest gaps."}, "notes": ["Charges from +2 to −2 were calculated, in a supercell of 99 atoms whose images lie 11.4 Å apart. There, at one mean-value k-point, away from Γ, VASP relaxed 16 defect structures with PBEsol, and then, with r²SCAN, the best at each charge that the defect held. A relaxation stops, often at its first step in the second functional, once it is predicted to gain under 4 meV more in the first or 8 meV in the second, and that gain is counted. One that runs out of steps may have up to 50 meV left. The size correction (after Kumagai and Oba) uses a static permittivity of 24 to 59 by axis.", "The 4f electrons of Tm are held in the core, so any band edge, level or trapping that they would bring is left out.", "An electron that might trap itself beside it wasn't sought. Only the nearest neighbours are listed, so longer bonds may be left out.", "The remaining notes are on the crystal's structure and ground state.", "Sm is calculated as trivalent, with its 4f electrons held in the core, so their moment and levels are left out. Its PAW file is pslibrary's, regenerated with an added f projector that was set by agreement with VASP.", "Sm's empty 4f level may really lie below the conduction band, and narrow the gap.", "The gap in r²SCAN is typically 20 to 30% too narrow, by our tests."], "structure": {"cell": {"a": 3.816, "c": 23.136}, "sites": [["Sm", "4e", 0, 0, 0.3344], ["Ti", "4e", 0, 0, 0.0776], ["O", "2a", 0, 0, 0], ["O", "8g", 0, 0.5, 0.0972], ["S", "4e", 0, 0, 0.2038]], "relaxed_in": "r²SCAN", "starting_structure": "a measured one from the Crystallography Open Database"}, "values": {"host_band_gap_eV": 1.98, "stable_charges": [0], "transition_levels": []}, "ground_state": {"method": "r²SCAN", "program": "our DFT code", "energy_above_hull_meV_per_atom": 0, "magnetic_order_without_4f_moments": "none"}, "notes_on_the_results": {"notes": ["VASP then ran HSE06 on two of the defect's structures and on the perfect cell, with the atoms held. Those are the states that were stable in r²SCAN or might become so, and the hybrid hasn't tested any other charge. The valence-band top is the perfect cell's highest level, moved by r²SCAN's step from its k-point to the true top, and the gap of 2.0 eV is HSE06's by our DFT code. The 4f electrons of Sm are held in the core, so any band edge, level or trapping that they would bring is left out.", "The defect is neutral at every Fermi level, with no level found in the gap. No positive state was found to be stable in the gap (though the crossing (+1/0) lies only 0.01 eV inside the valence band). No negative state was found to be stable in the gap.", "Counting from the valence-band top, the study from r²SCAN's energies, in the same gap, has (+1/0) at 0.10 eV. That study's energy at a charge of +1 isn't plain r²SCAN's, whose self-interaction tends to spread a carrier. The trapped hole's energy is taken from its orbital, as calculated in the same structure without that carrier.", "At a charge of 0, it has 4 O at 2.36 Å and 5 S at 2.82 to 3.13 Å, where Sm had 4 O at 2.48 Å and 5 S at 2.84 to 3.02 Å."]}, "run_times": {"this_property": ["Our DFT code, r²SCAN single point (11 atoms, 49 k-points): 6 s on 4 vCPUs (AMD EPYC).", "Our DFT code, HSE06 single point with band energies (11 atoms, 147 k-points, bands at 1 k-point): 1.9 min on 16 vCPUs (AMD EPYC).", "Our DFT code, r²SCAN single point with band energies (11 atoms, 144 k-points, bands at 4 k-points): 11 s on 4 vCPUs (AMD EPYC).", "Our DFT code, r²SCAN DFPT Γ-point phonons, permittivity and Born charges with their ground state (11 atoms, 128 k-points, 512-point k-mesh for the field's response in a reduced basis, 1,536-point k-mesh for the sum of the electric susceptibility): 7.8 min on 16 vCPUs (AMD EPYC).", "pydefect, finite-size charge corrections, 19 runs: 2 to 4 s each on 4 vCPUs (Intel Xeon), summing to 43 s.", "Its runs, timed or not, include those on the perfect crystal, and the semilocal search for the defect's structures."]}}